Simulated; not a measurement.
{"film": "amorphous In–Ga–Zn oxide (In:Ga:Zn = 1:3:6)", "defect": "two H in an oxygen vacancy", "series": "Pairs of H in oxygen vacancies in amorphous In–Ga–Zn oxide (In:Ga:Zn = 1:3:6), from site to site", "method": "Plane-wave PAW DFT in our DFT code, at the one k-point (¼, ¼, ¼) and at the film's own fixed lattice. r²SCAN found the structures, with the middle of a smooth cutoff at 330 eV in the searches and then at 540 eV. HSE06, DD-PBE0 and HISS are single points at those structures, at 510 eV. DD-PBE0 has 1/ε∞ = 0.288 of exact exchange, by the film's calculated ε∞, and HISS is a double range-separated hybrid. An even number of electrons was relaxed without spin, and then tested for a lower magnetic state in r²SCAN, but in the hybrids only at saddles with a narrow gap. \"HSE06, relaxed\" is no single point, but has each structure converged again in HSE06. At each charge DFT relaxed starting structures about the site, and for a full shell that stayed there a learned potential proposed more. The lowest form at the site was taken, which needn't be the lowest in the cell. Where hops were searched, it then settled, step by step, into any lower minimum that it reaches with its electrons kept, either over less than 0.2 eV or, if that minimum is no hop away, by a way no higher than its lowest hop. Values are for the settled form unless they say otherwise. At charge 0 only forms with both H on metals were searched, and others may lie lower. At +2, which was searched less widely, the pair is H₂, or one H on metal with a hydroxyl near it. A formation energy has the Fermi level at the conduction edge, counts O from ½O₂ and H from ½H₂ at rest, and has Kumagai and Oba's correction for a charge's images. A level (q/q′) is the Fermi level at which those charges tie. Levels are counted from the same method's conduction edge in the perfect cell, with its atoms at rest, so a negative one is in the gap and a positive one in the band. That edge is at Γ, from a 2×2×2 mesh. Electrons that spread over more than a quarter of the atoms are the band's, and give no value. Atoms' shares and charges, lengths and harmonic wavenumbers are r²SCAN's. A free energy adds the ideal gas and three modes for each atom that comes or goes, and no other change in the film's vibrations or edges. To see whether the glass itself had relaxed, each full shell's form was undone, with any missing O put back in the best of up to 25 holes. A form one hop away wasn't, and may include such a gain. It's the end of one of the lowest few hops, and others may end lower. In, Ga and Zn count as bonded to O within 2.65, 2.35 and 2.5 Å, and to H within 2.45, 2.2 and 2.25. A bond to O is broken or made if it passes that by 0.15 Å on both sides. Coordinates are in Å from the O, the vacant site, the H or the middle of two H.", "film's_making": "The film is modelled by 8 cubic, periodic and stoichiometric cells of 154 atoms, with no surface and no hydrogen of their own. A learned potential cooled each from a melt, at 10 K/ps from 1,900 to 700 K, at no pressure. r²SCAN relaxed the cells to zero pressure, though a cube keeps a shear stress of about 1 GPa, and aged them: it put a vacancy (neutral, and +2) or a proton at each O, or a hydride beside each metal atom, relaxed, undid that and relaxed again, and kept any form that was over 0.04 eV lower with no O–O or metal–metal bond. A wider search can still find lower ones. A sputtered or ALD film isn't made so, and its structure may differ.", "known_errors": "At 34 sites r²SCAN's search was repeated with twice the effort and another seed. Of their 60 forms, 49 kept their energy within 0.05 eV. Seven came out lower, by up to 0.4 eV (about 30% of r²SCAN's gap), and four higher, by up to 0.75. Forms in five compositions were relaxed again in cells eight times as large, in r²SCAN at the lower cutoff and with no new search. Some bare vacancies then gave their electrons to the band, and fell by 0.4 to 1.5 eV (30% of r²SCAN's gap or more), so the small cell can hold forms that a film wouldn't. They were all three neutral ones whose filled level lay within 0.3 eV of the conduction edge, three of 13 from there to 0.7, and seven of nine at +1 within 0.6, but none of 13 deeper forms. With electrons kept at the defect, 39 levels moved by 0.05 eV (root mean square; 4% of that gap), and 81 formation energies by 0.06, but 20 others, in which more than five atoms move over 0.5 Å, by 0.18 (15%). At the same structures, 16 r²SCAN levels differed in VASP by 0.04 eV, and 40 formation energies by 0.07 (root mean squares; 3 and 5% of the gap). From each method's conduction edge, 29 levels lay on average 0.57 eV higher in r²SCAN than in the RPA with G₀W₀'s edge, and 0.40 higher in HSE06 (19 and 14% of G₀W₀'s gap). DD-PBE0's and HISS's differed from the RPA's by 2 and 5% of it (root mean squares), though their gaps are 17% wider.", "lab_check": "We found no measured thermodynamic level or formation energy of this defect in an amorphous film, so those and their trends with composition are unchecked. HSE06's gap of amorphous InGaZnO₄ is 21% under measured ones, and DD-PBE0's and HISS's are 8 to 9% over.", "cell": {"atoms": "In7 Ga21 Zn42 O84", "side_Å": 12.43, "film's_density_g/cm³": 5.44}, "site": "cell 6, site 96 (In3Zn), an O that was chosen at random, apart from its cell's others", "that_O_in_the_perfect_film": {"its_metals_(and_how_many_O_each_has)": "In at 2.12 Å (5 O), Zn at 2.15 Å (5 O), In at 2.29 Å (6 O), In at 2.41 Å (6 O)", "Bader_charge_e": -1.3, "electron's_potential_energy_over_the_mean_at_O_eV": 0.44}, "cell's_gap_eV": {"r²SCAN": 1.45, "HSE06": 2.62, "DD-PBE0": 3.69, "HISS": 3.51, "HSE06, relaxed": 2.67}, "calculated_static_permittivity_in_the_correction": 11.7, "charges": [{"charge": "+2", "starting_structures": "31, of which 1 went to another place or bonding", "hydrogen_is": "one H on metal and a hydroxyl", "hydrogen": [{"nearest_O_Å": 2.54, "its_metals": "In at 1.90 Å (4 O), In at 2.09 Å (5 O)", "other_H_Å": 2.773, "Bader_charge_e": -0.45}, {"nearest_O_Å": 0.99, "next_O_Å": 1.81, "between_those_O_Å": 2.76, "nearest_O's_metals": "In at 2.10 Å (5 O), Zn at 2.26 Å (5 O), In at 2.28 Å (5 O)", "other_H_Å": 2.773, "Bader_charge_e": 0.62}], "from_the_chosen_site_Å": 1.01, "film's_change": {"furthest_move": "In by 1.25 Å", "move_over_0.5_Å": "1 In, 1 O and 1 Ga", "bonds_broken": "1 In–O, 1 Ga–O and 1 Zn–O", "bonds_made": "1 In–O"}, "H's_wavenumbers_cm⁻¹": [3260, 1250, 1012, 933, 921, 536], "formation_energy_eV": {"r²SCAN": 2.62, "HSE06": 2.86, "DD-PBE0": 3.77, "HISS": 3.76, "HSE06, relaxed": 2.91}, "of_which_the_images'_correction_in_r²SCAN_eV": 0.47, "to_add_for_a_free_energy_eV": {"for its O, against 0.2 bar of O₂": {"100 °C": -0.36}, "for its H, against 0.05 bar of H₂": {"100 °C": 0.72}, "note": "Those two gases can't be in equilibrium together. In H₂, water sets a far lower potential for O, which wasn't calculated."}}, {"charge": "+1", "starting_structures": "2, of which 2 gave electrons to the conduction band", "no_form": "r²SCAN found none here, and the hybrids weren't tried."}, {"charge": "0", "starting_structures": "39", "hydrogen_is": "two H on metals", "hydrogen": [{"nearest_O_Å": 2.467, "its_metals": "In at 1.84 Å (4 O), In at 2.10 Å (5 O)", "other_H_Å": 2.124, "Bader_charge_e": -0.44}, {"nearest_O_Å": 2.596, "its_metals": "Zn at 1.64 Å (4 O), In at 1.95 Å (5 O)", "other_H_Å": 2.124, "Bader_charge_e": -0.46}], "from_the_chosen_site_Å": 0.44, "film's_change": {"furthest_move": "O by 0.32 Å"}, "atoms_within_3.5_Å_xyz": "H 0.74 0.28 0.71; H -0.74 -0.28 -0.70; Zn -2.25 -0.07 -0.08; In 1.15 -1.36 1.43; In 2.13 0.84 -0.76; O -1.54 1.47 1.24; O 0.41 2.12 -1.40; In -0.37 0.23 -2.55; O -0.61 -2.53 1.07; Zn -0.67 2.79 0.12; O 1.72 -0.32 -2.42; O 3.02 -0.65 0.57; In -0.76 0.76 3.03; In -0.89 -3.13 -0.94; O -2.73 -2.02 -0.70", "H's_wavenumbers_cm⁻¹": [1481, 1399, 1136, 912, 733, 595], "formation_energy_eV": {"r²SCAN": 3.72, "HSE06": 3.52, "DD-PBE0": 3.52, "HISS": 3.64, "HSE06, relaxed": 3.52}, "to_add_for_a_free_energy_eV": {"for its O, against 0.2 bar of O₂": {"100 °C": -0.36}, "for its H, against 0.05 bar of H₂": {"100 °C": 0.62, "250 °C": 0.86}, "note": "Those two gases can't be in equilibrium together. In H₂, water sets a far lower potential for O, which wasn't calculated."}}], "level_(+2/0)_from_the_conduction_edge_eV": {"r²SCAN": 0.55, "HSE06": 0.33, "DD-PBE0": -0.13, "HISS": -0.06, "HSE06, relaxed": 0.3}, "stable_charge_at_the_conduction_edge,_before_any_hop": {"r²SCAN": "+2", "HSE06": "+2", "DD-PBE0": "0", "HISS": "0", "HSE06, relaxed": "+2"}, "those_methods_agree_on_it": false, "formation_energy_of_this_site's_vacancy_with_no_H,_before_any_settling_elsewhere,_by_charge_eV": {"+2": {"r²SCAN": 2.96, "HSE06": 3.18, "DD-PBE0": 4.08, "HISS": 3.93, "HSE06, relaxed": 3.22}, "0": {"r²SCAN": 3.38, "HSE06": 3.14, "DD-PBE0": 3.24, "HISS": 3.62, "HSE06, relaxed": 3.14}}, "energy_of_filling_it_from_H₂,_for_each_H,_with_electrons_at_the_conduction_edge_eV": {"from charge 0 to 0": {"r²SCAN": 0.17, "HSE06": 0.19, "DD-PBE0": 0.14, "HISS": 0.01, "HSE06, relaxed": 0.19}, "from charge +2 to 0": {"r²SCAN": 0.38, "HSE06": 0.17, "DD-PBE0": -0.28, "HISS": -0.14, "HSE06, relaxed": 0.15}}, "note_on_the_runs": "A run of rough relaxations has up to four, with the time of all and the steps of the longest.", "run_times": ["rough r²SCAN relaxations of a search, in our DFT code, 23 runs (154 to 155 atoms): 45 to 451 s each on 8 vCPUs (AMD EPYC, Intel Xeon).", "relaxations with a learned potential, and not DFT, 2 runs (155 atoms): 3 to 6 s each on one shared H100.", "r²SCAN relaxation and single point, in our DFT code, 3 runs (154 to 155 atoms): 198 to 259 s each on 8 vCPUs (AMD EPYC).", "single points in HSE06, DD-PBE0, HISS, with the search for lower states, in our DFT code, 3 runs (154 to 155 atoms): 41 to 46 s each on one H200.", "HSE06 relaxation and single point, in our DFT code, 3 runs (154 to 155 atoms): 23 to 25 s each on one H200.", "r²SCAN force constants by finite differences, in our DFT code, 3 runs (154 to 155 atoms): 198 to 677 s each on 8 vCPUs (AMD EPYC).", "the molecule O₂ in each method, in our DFT code (2 atoms): 270 s on 8 vCPUs (AMD EPYC).", "the molecule H₂ in each method, in our DFT code (2 atoms): 46 s on one H200.", "single points in r²SCAN, HSE06, DD-PBE0, HISS, with the search for lower states, in our DFT code (154 atoms): 112 s on one H200.", "single points in HSE06, with the search for lower states, in our DFT code (154 atoms): 38 s on one H200."]}